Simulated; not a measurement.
{"formula": "La2Fe2C2N", "space_group": "C2/m", "property": "relaxed structure and formation energy", "method": {"name": "r²SCAN", "program": "dft", "known_error": "On magnetic metals in our tests, it missed measured formation enthalpies by 0.08 eV per atom and volumes by 2% on average. Its competing phases and elements may have used any of our builds. Put on one zero, their energies agreed within 0.13 meV per atom in nine of ten, but about one magnetic run in fifty ended in another state."}, "notes": ["A learned potential took the relaxation's first steps, and DFT finished it. No distortion of lower symmetry was looked for, except any that an order of spins or orbitals brings, so the crystal may be unstable against one.", "The hull is built from a list of measured and predicted phases of these elements, in the same method. Most of those were relaxed by a learned potential and then loosely by DFT, which in a few left the potential's cell as it was.", "In our tests the cohesive energies of 22 transition metals missed by 0.4 eV per atom on average, and a compound carries its elements' errors in proportion.", "The states at the Fermi level are averaged over about 0.1 eV.", "Our list of phases has no other structure of this formula, so none was compared.", "A non-collinear magnetic order, of which none was calculated, may be lower.", "r²SCAN can give a metal moments that are too large, or that the real one lacks, and can choose the wrong order.", "r²SCAN puts the magnetic metals Cr, Fe and Co too low in energy beside many of their compounds, so this crystal's energy above the hull may be too high."], "caution": "Some of these results are doubtful; see the notes after them.", "values": {"formation_energy_eV_per_atom": -0.381, "energy_above_hull_meV_per_atom": 196, "cohesive_energy_eV_per_atom": 5.7, "band_gap_eV": 0.0, "states_at_fermi_level_per_eV_per_atom": 0.26, "unenhanced_sommerfeld_coefficient_mJ_per_K2_per_mol_of_atoms": 0.62, "density_g_per_cm3": 7.11, "volume_Å3_per_atom": 14.26, "magnetic_order": "antiferromagnetic", "kind_of_order_is_decided_in_this_method": true, "net_moment_μB_per_formula_unit": 0.0, "dimensions_of_bonding": 3, "is_polar": false, "nearest_neighbours_Å": {"Fe–N": 1.9, "Fe–C": 2.01, "La–N": 2.54}, "neighbours": {"La": "2 N at 2.54 Å (87° apart), 5 C (1 at 2.85, 2 at 2.95 and 2 at 3.04 Å), 6 Fe at 3.15 to 3.24 Å and 6 La at 3.17 to 3.73 Å [1 more C at 3.61 Å]", "Fe": "1 N at 1.90 Å, 3 C (2 at 2.01 and 1 at 2.03 Å), 2 Fe at 2.50 Å and 6 La at 3.15 to 3.24 Å [FeNC₃ tetrahedron, angles 103 to 121°]", "C": "3 Fe (2 at 2.01 and 1 at 2.03 Å) and 5 La (1 at 2.85, 2 at 2.95 and 2 at 3.04 Å)", "N": "2 Fe at 1.90 Å (180° apart) and 4 La at 2.54 Å"}, "lowest_mixture_of_other_formulas": [{"formula": "LaC2", "space_group": "C2/c", "share_of_atoms": 0.429, "formation_energy_eV_per_atom": -0.324, "structure_is_from": "Alexandria"}, {"formula": "LaN", "space_group": "I4mm", "share_of_atoms": 0.286, "formation_energy_eV_per_atom": -1.531, "structure_is_from": "our own calculations"}, {"formula": "Fe", "share_of_atoms": 0.286}], "energy_above_that_mixture_meV_per_atom": 196}, "structure": {"cell": {"a": 10.496, "b": 3.498, "c": 6.445, "beta": 122.42}, "sites": [["La", "4i", 0.4358, 0, 0.6731], ["Fe", "4i", 0.2031, 0, 0.0822], ["C", "4i", 0.1973, 0, 0.7622], ["N", "2a", 0, 0, 0]], "relaxed_in": "r²SCAN", "before_relaxation": {"source": "a calculated one from the Alexandria database", "space_group": "C2/m", "cell": {"a": 10.306, "b": 3.472, "c": 6.45, "beta": 123.24}, "sites": [["La", "4i", 0.4343, 0, 0.6726], ["Fe", "4i", 0.2016, 0, 0.0775], ["C", "4i", 0.2039, 0, 0.7756], ["N", "2a", 0, 0, 0]]}}, "notes_on_the_results": {"notes": ["Through its 5 C and 2 N, La shares faces with 3 La, edges with 5 La and 6 Fe, and corners with 6 La and 7 Fe. Through its 3 C and 1 N, Fe shares edges with 6 La and 2 Fe, and corners with 7 La and 3 Fe (Fe–C/N–Fe 121 to 180°).", "The formation energy is relative to double hcp La, ferromagnetic bcc Fe, graphite and N₂ molecules.", "The LaC₂ in the mixture lies 2 meV per atom below a measured form, which is in space group I4/mmm (COD 4124622).", "The LaN in the mixture lies 12 meV per atom below a measured form, which is in space group Fm-3m (COD 1537959).", "In its magnetic order, a distortion strains the crystal by up to 1.1% and shifts atoms by up to 0.04 Å, which is averaged out in the structure that is given.", "It has no gap, as the valence and conduction bands overlap, by at least 0.63 eV."]}, "run_times": {"relaxation_and_ground_state": ["The learned potential PET-OMat, first guess at the structure, which DFT may not use (7 atoms): 10 s on 4 vCPUs (AMD EPYC).", "r²SCAN single point, 16 runs (7 atoms): from 11 s (320 k-points, light settings) to 24 s (400 k-points, spin-polarised, light settings) on 4 vCPUs (Intel Xeon), summing to 4.8 min.", "r²SCAN single point, 26 runs (spin-polarised): from 7 s (14 atoms, 160 k-points, light settings) to 62 s (28 atoms, 320 k-points) on 16 vCPUs (Intel Xeon), summing to 9.2 min.", "r²SCAN relaxation, 6 runs (spin-polarised): from 15 s (7 atoms, 432 k-points, 6 steps) to 1.8 min (7 atoms, 432 k-points, 10 steps) on 16 vCPUs (Intel Xeon), summing to 6.7 min.", "r²SCAN single point with band energies, 3 runs (14 atoms, 640 k-points, spin-polarised): from 55 s (bands at 15 k-points) to 2.6 min (bands at 634 k-points) on 16 vCPUs (Intel Xeon), summing to 4.6 min.", "Together these used 5.8 vCPU-hours."]}}